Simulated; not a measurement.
{"formula": "CsNaAu2", "space_group": "Pnma", "property": "Mössbauer parameters", "of": {"nucleus": "197Au"}, "method": {"name": "r²SCAN", "program": "dft", "known_error": "Those of linear gold(I) were 11 to 38% too small, and those of square-planar gold(III) up to 1.9 mm/s off, most of all where the measured one is near zero."}, "notes": ["Spin–orbit coupling is left out, which can move the gradients at and beside Au. In our tests it moved some heavy elements' by next to nothing, and Bi's in Bi₂Se₃ by over half.", "The line was fitted to shifts from −1.47 to +2.45 mm/s, so one outside that range may be further off.", "The remaining notes are on the crystal's structure and ground state.", "In an intermetallic compound, boride, carbide or silicide of a transition metal, the gap in r²SCAN can be too wide as well as too narrow."], "values": {"sites": {"Au1": {"isomer_shift_mm_per_s": null, "quadrupole_splitting_mm_per_s": 1.95, "Vzz_1e21_V_per_m2": 17.6, "asymmetry": 0.52, "Vzz_axis": "at 90° to its shortest bond (to Au)"}, "Au2": {"isomer_shift_mm_per_s": null, "quadrupole_splitting_mm_per_s": 2.12, "Vzz_1e21_V_per_m2": 19.3, "asymmetry": 0.49, "Vzz_axis": "at 89° to its shortest bond (to Au)"}}}, "structure": {"cell": {"a": 8.878, "b": 4.79, "c": 12.118}, "sites": [["Cs", "4c", 0.1297, 0.25, 0.1231], ["Na", "4c", 0.4987, 0.25, 0.8919], ["Au", "4c", 0.1772, 0.25, 0.8169], ["Au", "4c", 0.2075, 0.25, 0.4129]], "relaxed_in": "r²SCAN", "starting_structure": "a calculated one from the Alexandria database"}, "ground_state": {"method": "r²SCAN", "program": "dft", "energy_above_hull_meV_per_atom": 33, "magnetic_order": "none"}, "notes_on_the_results": {"notes": ["The parameters are for atoms at rest. Velocities are for the γ ray of 77.3 keV. The splitting has the sign of eQVzz, for the ground level's tabulated quadrupole moment Q of +547 mb (Stone, IAEA, INDC(NDS)-0833, 2021). A site's number counts its element's sites in the structure's order.", "At Au1 the isomer shift comes out as +6.65 mm/s.", "At Au2 the isomer shift comes out as +6.57 mm/s.", "By Löwdin's projections in the DFT code, Au1's d orbitals hold 9.83 electrons, and dxy + dx²−y² − (dxz + dyz)/2 − dz² is 0.00, with z along the axis of Vzz; Au2's d orbitals hold 9.84 electrons, and dxy + dx²−y² − (dxz + dyz)/2 − dz² is 0.00, with z along the axis of Vzz. These counts move charge from anions to cations, so they compare only between sites with like neighbours, and to about 0.03 electron. A positive imbalance makes Vzz more positive, but uneven p orbitals, which aren't counted, often outweigh it.", "The isomer shift is against a source in Pt, from the density at the nucleus by a straight line that is fitted to the measured shifts of 12 sites. It misses those by nearly a fifth of their range, so the shift isn't given as a value."]}, "run_times": {"this_property": ["r²SCAN single point with electric field gradients (16 atoms, 72 k-points): 22 s on 4 vCPUs (Intel Xeon).", "r²SCAN single point (16 atoms, 72 k-points): 74 s on 4 vCPUs (Intel Xeon).", "Together these used 6.4 vCPU-minutes."]}}